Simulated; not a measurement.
{"formula": "Nb6FeIn", "space_group": "Pm-3", "property": "relaxed structure and formation energy", "method": {"name": "r²SCAN", "program": "dft", "known_error": "On magnetic metals in our tests, it missed measured formation enthalpies by 0.08 eV per atom and volumes by 2% on average. Its competing phases and elements may have used any of our builds. Put on one zero, their energies agreed within 0.13 meV per atom in nine of ten, but about one magnetic run in fifty ended in another state."}, "notes": ["A learned potential took the relaxation's first steps, and DFT finished it. No distortion of lower symmetry was looked for, except any that an order of spins or orbitals brings, so the crystal may be unstable against one.", "The hull is built from a list of measured and predicted phases of these elements, in the same method. Most of those were relaxed by a learned potential and then loosely by DFT, which in a few left the potential's cell as it was.", "In our tests the cohesive energies of 22 transition metals missed by 0.4 eV per atom on average, and a compound carries its elements' errors in proportion.", "The states at the Fermi level are averaged over about 0.1 eV.", "Our list of phases has no other structure of this formula, so none was compared.", "r²SCAN puts the magnetic metals Cr, Fe and Co too low in energy beside many of their compounds, so one that has been made can seem unstable, most of all where that element is among its competing phases. In our tests, the formation energies of CoSb, Co₂P, Zr₂Co, HfCo₂, FeGe, FeSi and Cr₃Si lay about 0.1 to 0.2 eV per atom above measured ones, but those of Pt's alloys with Cr or Fe (CrPt₃, FePt, FePt₃ and Fe₃Pt) lay about as far below.", "r²SCAN can give a metal moments that are too large, or that the real one lacks, and can choose the wrong order."], "structure": {"cell": {"a": 5.209}, "sites": [["Nb", "6f", 0.2392, 0, 0.5], ["Fe", "1a", 0, 0, 0], ["In", "1b", 0.5, 0.5, 0.5]], "relaxed_in": "r²SCAN", "before_relaxation": {"source": "a calculated one from the Alexandria database", "space_group": "Pm-3", "cell": {"a": 5.218}, "sites": [["Nb", "6f", 0.2407, 0, 0.5], ["Fe", "1a", 0, 0, 0], ["In", "1b", 0.5, 0.5, 0.5]]}}, "values": {"formation_energy_eV_per_atom": -0.004, "energy_above_hull_meV_per_atom": 46, "cohesive_energy_eV_per_atom": 5.71, "band_gap_eV": 0.0, "states_at_fermi_level_per_eV_per_atom": 0.86, "unenhanced_sommerfeld_coefficient_mJ_per_K2_per_mol_of_atoms": 2.03, "density_g_per_cm3": 8.55, "volume_Å3_per_atom": 17.67, "magnetic_order": "antiferromagnetic", "kind_of_order_is_decided_in_this_method": true, "net_moment_μB_per_formula_unit": 0.0, "dimensions_of_bonding": 3, "is_polar": false, "nearest_neighbours_Å": {"Nb–Nb": 2.49, "Nb–Fe": 2.89, "Nb–In": 2.94}, "neighbours": {"Nb": "10 Nb (1 at 2.49, 1 at 2.72 and 8 at 3.19 Å), 2 Fe at 2.89 Å and 2 In at 2.94 Å", "Fe": "12 Nb at 2.89 Å [distorted icosahedron]", "In": "12 Nb at 2.94 Å [icosahedron]"}, "lowest_mixture_of_other_formulas": [{"formula": "Nb3In", "space_group": "P4/mmm", "share_of_atoms": 0.5, "formation_energy_eV_per_atom": -0.085, "structure_is_from": "Alexandria"}, {"formula": "Nb", "share_of_atoms": 0.268}, {"formula": "Nb6Fe7", "space_group": "R-3m", "share_of_atoms": 0.232, "formation_energy_eV_per_atom": -0.033, "structure_is_from": "the Materials Project"}], "energy_above_that_mixture_meV_per_atom": 46}, "notes_on_the_results": {"notes": ["The formation energy is relative to bcc Nb, ferromagnetic bcc Fe and tetragonal In."]}, "run_times": {"relaxation_and_ground_state": ["The learned potential PET-OMat, first guess at the structure, which DFT may not use (8 atoms): 8 s on 4 vCPUs (AMD EPYC).", "r²SCAN single point, 4 runs (8 atoms): from 8 s (432 k-points, light settings) to 23 s (686 k-points, spin-polarised) on 4 vCPUs (AMD EPYC), summing to 52 s.", "r²SCAN single point, 4 runs (16 atoms, spin-polarised): from 8 s (6×6×6 k-mesh, light settings) to 19 s (7×7×7 k-mesh) on 16 vCPUs (AMD EPYC), summing to 55 s.", "r²SCAN relaxation, 2 runs (spin-polarised, 5 steps): 8 s (8 atoms, 250 k-points) and 14 s (16 atoms, 5×5×5 k-mesh) on 16 vCPUs (AMD EPYC).", "r²SCAN single point with band energies (16 atoms, 7×7×7 k-mesh, bands at 54 k-points, spin-polarised): 26 s on 16 vCPUs (AMD EPYC).", "Together these used 31 vCPU-minutes."]}}